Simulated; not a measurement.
{"property": "core-level binding energies and their shifts (XPS)", "surface": "bare RuAl(110)", "species": "NiCp2 (bis(cyclopentadienyl)nickel), adsorbed whole. Its Ni is bonded to 2 Al and 2 Ru of the surface; 7 of its C are each bonded to 1 Ru of the surface. Within the adsorbate 6 Ni–C bonds opened.", "structure_from": "r²SCAN+rVV10 in our DFT code relaxed it, after a search with a learned potential. It's the lowest structure found in which the adsorbate stays whole, and its reactions, which may lead lower, weren't searched for. In that functional it lies at -3.41 eV from the clean slab and the free adsorbate.", "series": ["Core levels after adsorption of the compounds MCp2 on bare RuAl(110), changing the central atom M", "Core levels after adsorption of NiCp2 on bare silicides and aluminides, changing the compound"], "slab": "The slab was cut from the bulk crystal, with 4 atomic layers. The lowest 2 are held at the bulk's places. Here its cell has 32 Ru, 32 Al, Ni, 10 C and 10 H in all, on 1.00 nm², which makes 1.00 of the added species per nm².", "definition": "A binding energy is the energy that takes one electron out of that atom's core shell, with the other electrons relaxed and the nuclei held, as in the main line of an X-ray photoelectron spectrum (XPS). It counts from the Fermi level. For a shift from a gas, the clean face's work function is added. A shift is this line less the other, so that a positive one is a higher binding energy. Its initial-state part is the change in the depth of the shell's Kohn–Sham level without a hole, and its final-state part is the rest, which is negative where the hole is better screened. Satellites, multiplets and vibrations are left out.", "method": "Plane-wave PAW DFT in VASP 6.6.1, in r²SCAN, RPBE and PBEsol, all on that one structure, with a cutoff of 450 eV, real-space projectors, Gaussian smearing of 0.15 eV, a Γ-centred 3×3 mesh, and the Coulomb kernel cut off across the vacuum. The PAW files are Ru, Al_GW, Ni, C and H. Each energy is the difference of two self-consistent total energies, with and without the hole (ΔSCF). The hole is spherical and has no spin, and the rest of the core is frozen. The runs have no spin. The electron goes to the Fermi level. Our own classical correction, for a charge and its mirror image with the calculated dipole, takes out the repulsion of the hole's periodic images. Charges are Bader's, from critic2, and count the hole's own. They're only a rough guide to a shift, since a hole makes its atom's basin swell, and the border between two atoms of one element moves easily. So a species' gain of Bader electrons overstates what the hole draws from the slab, most of all where its atom is bonded to the surface. A bond here is a distance within about 0.4 Å of the sum of two covalent radii.", "scale": "The calculation gives only differences, so each functional is made to match one measured line of each element, which no shift depends on: Ni 2p3/2 at 852.8 eV from the Fermi level in NiAl (as given by Hsu et al., 1988); C 1s at 290.84 eV in CH4 gas (as given by Wang and Chong, 2025); Ru 3d5/2 at 280 eV from the Fermi level in ruthenium (as given by the X-Ray Data Booklet); Al 2p3/2 at 72.7 eV from the Fermi level in aluminium (as given by Preobrajenski et al., 2021).", "known_errors": "Our lab check was on faces of metals, clean and with atoms or small molecules. r²SCAN missed 19 measured shifts of the substrate's own top atoms by 0.07 eV on average, or 20% of their mean size (RPBE by 0.06 eV and PBEsol by 0.06 eV), and by 0.1 at most, and had the right sign in 15 of the 15 of 0.2 eV or more. It missed 34 binding energies by 0.20 eV on average, or 0.05% (RPBE by 0.26 eV and PBEsol by 0.27 eV), and by 0.7 at most. In a change of those from one species or surface to another it missed by 0.29 eV, or 23% of the changes' mean size. That met our own marks. It had no case like this one, with such a species on this sort of substrate, so these values' errors may be larger. A transition metal's own line in a compound is less sure: r²SCAN missed 6 measured shifts of Ti, Cr, Fe and Co between gases by 0.45 eV on average, or 18% (HSE06 by 0.30 eV). The scale of Ni, Ru and Al is set in a metallic crystal, and carries over to other materials less well. On such scales r²SCAN's binding energies of gases were off from measurements by -0.1 to +0.1 eV for Sn, -1.2 to -0.3 eV for Ti, -1.1 to -0.3 eV for Cr, +0.3 to +0.4 eV for Fe and +0.2 to +0.9 eV for Co (at most 0.3%), and no other element was tested. A distance between such a line and another element's has that error too, and shifts between like compounds should be surer. On the molecules by which we chose the PAW files, r²SCAN's shifts differed on average from those of all-electron PySCF, whose whole core relaxes, by 0.08 eV for Ni (8%; 3 molecules; 0.23 eV in the final-state part alone), 0.05 eV for C (1%; 10 molecules; 0.03 eV in the final-state part alone), 0.34 eV for Ru (5%; 3 molecules; 0.07 eV in the final-state part alone) and 0.15 eV for Al (6%; 6 molecules; 0.09 eV in the final-state part alone). In tests on Al, Cu or Ru, a line moved by 0.02 eV on average and 0.07 at most with the holes twice as far apart, at the same coverage (6 holes, in PBEsol); by 0.01 eV on average and 0.02 at most with a finer k-mesh (6 holes, in PBEsol); by 0.04 eV on average and 0.14 at most with a cutoff of 600 eV and exact projectors (6 holes, in r²SCAN). At the top of a tall species the holes' distance moved one by 0.11 eV. No thicker slab of a metal was tested. No shift of a surface species from a free molecule was checked against measurements, and such a one also has the error of the face's vacuum level. The lines are for this coverage, and include the field of the species in the other cells. In three PBEsol tests outside metals, a quarter of the coverage moved a line by 0.14 to 0.37 eV, or 14 to 27% of the species' change to the vacuum level. A line also depends on its structure: bonds 0.02 Å shorter moved one molecule's Hf 4f by 0.22 eV.", "doubts_on_the_structure": ["It counts as whole, but has 6 Ni–C bonds stretched by over 18%, and so has gone part of the way to a reaction."], "substrate": {"about": "Its own lines are of a hole in a supercell of 128 atoms of the bulk crystal, at the slab's calculated lattice. The scales' crystals have lattices of their own, so even a pure metal's line can differ a little from the one that sets its scale.", "binding_energy_eV": {"Ru 3d5/2": {"r²SCAN": 278.67, "RPBE": 278.71, "PBEsol": 278.68}, "Al 2p3/2": {"r²SCAN": 71.62, "RPBE": 71.71, "PBEsol": 71.67}}, "clean_face's_work_function_eV": {"r²SCAN": 4.75, "RPBE": 4.58, "PBEsol": 4.8}, "work_function_with_the_species_in_r²SCAN_eV": 3.76}, "lines": [{"line": "Ni 2p3/2", "atom": "Ni1", "which_is": "Ni in NiCp2, bonded to 4 C, and to 2 Al and 2 Ru of the surface", "atoms_like_it_with_itself": 1, "bond_lengths_ang": {"C": [2.01, 2.07, 2.11, 2.2], "surface Al": [2.33, 2.42], "surface Ru": [2.57, 2.61]}, "height_over_the_clean_face's_outermost_heavy_atom_ang": 1.7, "binding_energy_eV": {"r²SCAN": 852.49, "RPBE": 852.49, "PBEsol": 852.49}, "shifts": [{"from": "free Ni(CO)4's Ni bonded to 4 C", "eV": {"r²SCAN": -4.58, "RPBE": -4.57, "PBEsol": -4.49}, "initial-state_part_in_r²SCAN_eV": -1.94, "final-state_part_in_r²SCAN_eV": -2.64}], "in_r²SCAN": {"bader_charge_without_and_with_the_hole_e": [-0.22, 0.02], "species'_gain_of_bader_electrons_with_the_hole": 0.76, "correction_for_the_hole's_images_already_included_eV": 0.0}}, {"line": "C 1s", "atom": "C2", "which_is": "C in NiCp2, bonded to H and 2 C, and to Ru of the surface", "atoms_like_it_with_itself": 5, "bond_lengths_ang": {"H": [1.08], "C": [1.44, 1.5], "surface Ru": [2.2]}, "height_over_the_clean_face's_outermost_heavy_atom_ang": 2.0, "binding_energy_eV": {"r²SCAN": 283.97, "RPBE": 284.02, "PBEsol": 284.14}, "shifts": [{"from": "free CH4's C bonded to 4 H", "eV": {"r²SCAN": -2.13, "RPBE": -2.24, "PBEsol": -1.9}, "initial-state_part_in_r²SCAN_eV": 2.0, "final-state_part_in_r²SCAN_eV": -4.13}], "in_r²SCAN": {"bader_charge_without_and_with_the_hole_e": [-0.26, -1.2], "species'_gain_of_bader_electrons_with_the_hole": 0.9, "range_of_the_like_atoms'_initial-state_shifts_from_this_one_eV": [-0.2, 0.39], "correction_for_the_hole's_images_already_included_eV": 0.0}}, {"line": "C 1s", "atom": "C3", "which_is": "C in NiCp2, bonded to H, 2 C and Ni, and to Ru of the surface", "atoms_like_it_with_itself": 2, "bond_lengths_ang": {"H": [1.08], "C": [1.46, 1.47], "Ni": [2.2], "surface Ru": [2.4]}, "height_over_the_clean_face's_outermost_heavy_atom_ang": 2.6, "binding_energy_eV": {"r²SCAN": 284.24, "RPBE": 284.28, "PBEsol": 284.39}, "shifts": [{"from": "free CH4's C bonded to 4 H", "eV": {"r²SCAN": -1.85, "RPBE": -1.98, "PBEsol": -1.65}, "initial-state_part_in_r²SCAN_eV": 2.23, "final-state_part_in_r²SCAN_eV": -4.08}], "in_r²SCAN": {"bader_charge_without_and_with_the_hole_e": [-0.16, -1.19], "species'_gain_of_bader_electrons_with_the_hole": 0.83, "range_of_the_like_atoms'_initial-state_shifts_from_this_one_eV": [0.0, 0.06], "correction_for_the_hole's_images_already_included_eV": -0.01}}, {"line": "C 1s", "atom": "C4", "which_is": "C in NiCp2, bonded to H, 2 C and Ni", "atoms_like_it_with_itself": 2, "bond_lengths_ang": {"H": [1.08], "C": [1.4, 1.46], "Ni": [2.07]}, "height_over_the_clean_face's_outermost_heavy_atom_ang": 3.3, "binding_energy_eV": {"r²SCAN": 283.94, "RPBE": 283.96, "PBEsol": 284.06}, "shifts": [{"from": "free CH4's C bonded to 4 H", "eV": {"r²SCAN": -2.15, "RPBE": -2.3, "PBEsol": -1.98}, "initial-state_part_in_r²SCAN_eV": 1.84, "final-state_part_in_r²SCAN_eV": -3.99}], "in_r²SCAN": {"bader_charge_without_and_with_the_hole_e": [-0.14, -1.25], "species'_gain_of_bader_electrons_with_the_hole": 0.86, "range_of_the_like_atoms'_initial-state_shifts_from_this_one_eV": [0.0, 0.27], "correction_for_the_hole's_images_already_included_eV": -0.02}}, {"line": "C 1s", "atom": "C5", "which_is": "C in NiCp2, bonded to H and 2 C", "atoms_like_it_with_itself": 1, "bond_lengths_ang": {"H": [1.08], "C": [1.4, 1.42]}, "height_over_the_clean_face's_outermost_heavy_atom_ang": 3.1, "binding_energy_eV": {"r²SCAN": 283.54, "RPBE": 283.53, "PBEsol": 283.64}, "shifts": [{"from": "free CH4's C bonded to 4 H", "eV": {"r²SCAN": -2.56, "RPBE": -2.73, "PBEsol": -2.4}, "initial-state_part_in_r²SCAN_eV": 1.84, "final-state_part_in_r²SCAN_eV": -4.4}], "in_r²SCAN": {"bader_charge_without_and_with_the_hole_e": [-0.11, -1.24], "species'_gain_of_bader_electrons_with_the_hole": 0.81, "correction_for_the_hole's_images_already_included_eV": -0.01}}, {"line": "Ru 3d5/2", "atom": "Ru6", "which_is": "surface Ru bonded to 6 Al and 4 Ru, and to 2 C and Ni of the species", "atoms_like_it_with_itself": 2, "bond_lengths_ang": {"Al": [2.58, 2.59, 2.61, 2.63, 2.65, 2.68], "Ru": [2.99, 3.06, 3.07, 3.1], "species C": [2.32, 2.4], "species Ni": [2.57]}, "height_over_the_clean_face's_outermost_heavy_atom_ang": 0.2, "binding_energy_eV": {"r²SCAN": 278.96, "RPBE": 278.98, "PBEsol": 278.96}, "shifts": [{"from": "the substrate's own line", "eV": {"r²SCAN": 0.29, "RPBE": 0.27, "PBEsol": 0.28}, "initial-state_part_in_r²SCAN_eV": 0.38, "final-state_part_in_r²SCAN_eV": -0.09}], "in_r²SCAN": {"bader_charge_without_and_with_the_hole_e": [-1.36, -1.27], "correction_for_the_hole's_images_already_included_eV": 0.0}}, {"line": "Al 2p3/2", "atom": "Al7", "which_is": "surface Al bonded to 6 Ru and 3 Al, and to Ni of the species", "atoms_like_it_with_itself": 2, "bond_lengths_ang": {"Ru": [2.49, 2.54, 2.57, 2.58, 2.59, 2.63], "Al": [2.88, 2.89, 2.92], "species Ni": [2.42]}, "height_over_the_clean_face's_outermost_heavy_atom_ang": -0.1, "binding_energy_eV": {"r²SCAN": 71.6, "RPBE": 71.72, "PBEsol": 71.71}, "shifts": [{"from": "the substrate's own line", "eV": {"r²SCAN": -0.01, "RPBE": 0.02, "PBEsol": 0.04}, "initial-state_part_in_r²SCAN_eV": 0.16, "final-state_part_in_r²SCAN_eV": -0.17}], "in_r²SCAN": {"bader_charge_without_and_with_the_hole_e": [1.83, 0.37], "correction_for_the_hole's_images_already_included_eV": 0.0}}, {"line": "Ru 3d5/2", "atom": "Ru8", "which_is": "surface Ru bonded to 6 Al and 4 Ru, and to 2 C of the species", "atoms_like_it_with_itself": 1, "bond_lengths_ang": {"Al": [2.57, 2.58, 2.59, 2.6, 2.68, 2.69], "Ru": [2.88, 3.08, 3.1, 3.1], "species C": [2.2, 2.28]}, "height_over_the_clean_face's_outermost_heavy_atom_ang": 0.2, "binding_energy_eV": {"r²SCAN": 278.99, "RPBE": 279.02, "PBEsol": 278.99}, "shifts": [{"from": "the substrate's own line", "eV": {"r²SCAN": 0.33, "RPBE": 0.31, "PBEsol": 0.31}, "initial-state_part_in_r²SCAN_eV": 0.31, "final-state_part_in_r²SCAN_eV": 0.02}], "in_r²SCAN": {"bader_charge_without_and_with_the_hole_e": [-1.42, -1.33], "correction_for_the_hole's_images_already_included_eV": 0.0}}, {"line": "Ru 3d5/2", "atom": "Ru9", "which_is": "surface Ru bonded to 6 Al and 4 Ru, and to C of the species", "atoms_like_it_with_itself": 1, "bond_lengths_ang": {"Al": [2.54, 2.59, 2.62, 2.64, 2.66, 2.66], "Ru": [2.84, 3.03, 3.06, 3.07], "species C": [2.23]}, "height_over_the_clean_face's_outermost_heavy_atom_ang": 0.1, "binding_energy_eV": {"r²SCAN": 278.76, "RPBE": 278.8, "PBEsol": 278.79}, "shifts": [{"from": "the substrate's own line", "eV": {"r²SCAN": 0.09, "RPBE": 0.09, "PBEsol": 0.11}, "initial-state_part_in_r²SCAN_eV": 0.21, "final-state_part_in_r²SCAN_eV": -0.12}], "in_r²SCAN": {"bader_charge_without_and_with_the_hole_e": [-1.42, -1.32], "correction_for_the_hole's_images_already_included_eV": 0.0}}], "agreement_of_the_functionals": {"shifts_whose_sign_they_agree_on": 7, "shifts_whose_sign_they_disagree_on": 0, "other_shifts_within_0.1_eV_of_zero_in_one_or_more": 2, "their_mean_span": "0.17 eV, or 11% of the shifts' mean size"}, "clean_face's_top_atoms'_binding_energies_in_r²SCAN_eV": ["Ru bonded to 6 Al and 4 Ru, 0.0 Å deep: 278.53", "Al bonded to 6 Ru and 4 Al, 0.0 Å deep: 71.71", "Al bonded to 8 Ru and 6 Al, 2.1 Å deep: 71.68", "Ru bonded to 8 Al and 6 Ru, 2.1 Å deep: 278.81"], "structure": {"about": "In Å, with z along the outward normal. The atoms with lines are numbered, and the rest of the species and the slab's nearest atoms follow.", "cell_ang": [[11.907, 0.0, 0.0], [-5.954, 8.42, 0.0], [0.0, 0.0, 21.0]], "atoms": ["Ni1 0.00 0.00 0.00", "C2 -2.25 -3.02 0.33", "C3 0.24 2.01 0.85", "C4 0.93 0.96 1.59", "C5 2.30 1.07 1.35", "Ru6 0.07 2.05 -1.55", "Al7 1.63 -0.06 -1.78", "Ru8 -2.98 -2.13 -1.53", "Ru9 3.14 2.03 -1.60", "C 2.57 2.20 0.55", "C 1.29 2.86 0.26", "H 0.51 0.38 2.40", "H 3.06 0.41 1.75", "H 3.51 2.74 0.67", "H 1.20 3.94 0.45", "H -0.71 2.43 1.17", "C -2.56 -1.66 0.66", "C -1.34 -1.00 1.11", "C -0.22 -1.90 0.89", "C -0.75 -3.14 0.33", "H -2.84 -3.83 0.75", "H -3.51 -1.38 1.10", "H -1.40 -0.29 1.93", "H 0.69 -1.90 1.46", "H -0.29 -4.07 0.64", "Al 1.55 4.15 -1.77", "Ru 0.10 -2.12 -1.52", "Al -1.50 -0.02 -1.78", "Al -1.41 -4.18 -1.77", "Ru 3.07 -0.03 -3.81", "Ru 0.07 -0.04 -3.79", "Al 4.54 -0.09 -1.72", "Ru 3.08 -2.18 -1.72", "Al -4.37 0.03 -1.71", "Al -1.37 4.20 -1.73", "Al 4.55 2.07 -3.84", "Al 1.56 2.06 -3.74", "Al -4.36 -2.14 -3.83", "Al -1.39 2.08 -3.79", "Al -1.42 -2.14 -3.72", "Ru 5.98 2.04 -1.74", "Ru -5.84 -2.10 -1.74", "Al 1.54 -2.14 -3.79", "Ru -2.91 2.14 -1.71", "Al -4.41 4.17 -1.73", "Ru 3.06 4.16 -3.79", "Ru 0.08 4.18 -3.80", "Ru -2.91 -0.03 -3.81"]}, "run_times": ["the ground state of a slab in VASP, in PBEsol and then RPBE and then r²SCAN (85 atoms): 1,915 s on 16 vCPUs (AMD EPYC).", "a core hole of a slab in VASP, in PBEsol and then RPBE and then r²SCAN, 9 runs (85 atoms): 907 to 1,636 s each on 16 vCPUs (AMD EPYC, Intel Xeon)."]}